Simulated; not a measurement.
{"formula": "Ga3Sn2", "space_group": "R-3m", "property": "Mössbauer parameters", "of": {"nucleus": "119Sn"}, "method": {"name": "r²SCAN", "program": "dft", "known_error": "In our tests its isomer shifts missed 27 measured ones by 0.12 mm/s on average, and its splittings were typically a quarter off, and too large for tin(II)."}, "notes": ["The parameters are for atoms at rest. Velocities are for the γ ray of 23.87 keV. The splitting has the sign of eQVzz, for the excited level's tabulated quadrupole moment Q of −132 mb (Stone, IAEA, INDC(NDS)-0833, 2021).", "The isomer shift is against CaSnO₃ or SnO₂, from the density at the nucleus by a straight line that is fitted to the measured shifts of 27 sites. How well it ranks similar crystals hasn't been tested.", "Spin–orbit coupling is left out, which can move the gradients at and beside Sn. In our tests it moved some heavy elements' by next to nothing, and Bi's in Bi₂Se₃ by over half.", "The remaining notes are on the crystal's structure and ground state.", "r²SCAN puts grey tin, the reference for Sn, about 0.1 eV per atom too far below white tin, the metal (against the real difference in Mehl et al., arXiv:2010.07168). So a metal's formation energy can be about 0.1 eV too high for each Sn atom, as our fit to measured intermetallics also finds, with a wide scatter. That changes its energy above the hull only where elemental Sn is a competing phase."], "structure": {"cell": {"a": 4.025, "c": 24.083}, "sites": [["Ga", "3a", 0, 0, 0], ["Ga", "6c", 0, 0, 0.3876], ["Sn", "6c", 0, 0, 0.2086]], "relaxed_in": "r²SCAN", "starting_structure": "a calculated one from the Alexandria database"}, "values": {"sites": {"Sn": {"isomer_shift_mm_per_s": 2.54, "quadrupole_splitting_mm_per_s": 0.26, "Vzz_1e21_V_per_m2": -3.1, "asymmetry": 0, "Vzz_axis": "along c"}}}, "ground_state": {"method": "r²SCAN", "program": "dft", "energy_above_hull_meV_per_atom": 144, "magnetic_order": "none"}, "notes_on_the_results": {"notes": ["At Sn, a coarser mesh of k-points changes the quadrupole splitting by 0.02 mm/s.", "By Löwdin's projections, Sn's valence shell holds 1.47 s and 2.32 p electrons, of which the p orbital along the axis of Vzz holds 0.80 electrons, and the two across it 0.76 each on average. These counts move charge from anions to cations, so they compare only between sites with like neighbours, and to about 0.03 electron. In our tests an imbalance of under 0.2 electron followed the gradient poorly. In a few test crystals an s electron was worth about +3.6 mm/s of shift, and a p electron −0.4."]}, "run_times": {"this_property": ["r²SCAN single point with electric field gradients (5 atoms, 4,000 k-points): 7 s on 16 vCPUs (AMD EPYC).", "r²SCAN single point with electric field gradients (5 atoms, 2,048 k-points): 25 s on 4 vCPUs (Intel Xeon).", "r²SCAN single point (5 atoms, 864 k-points): 12 s on 4 vCPUs (AMD EPYC).", "Together these used 4.3 vCPU-minutes."]}}